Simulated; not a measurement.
{"formula": "NaMgZnF6", "space_group": "P4_2nm", "property": "Bader charges", "method": {"name": "r²SCAN, with Bader's analysis of the density", "program": "our DFT code", "known_error": "In our tests on over 100 crystals, our DFT code's and VASP's mean charges of an element differed by 0.01 e in the median, and by about 0.3 e at most, in perchlorates, where our DFT code's match a calculation with all the electrons."}, "notes": ["Sites are numbered by element in the order of the structure's list, and are given only where an element's atoms differ by 0.05 e or more.", "A Bader charge is not an oxidation state: in a salt it's usually smaller, and in an alloy it also counts how the atoms share the space.", "Our own script averages the atoms' charges, and gives any maximum of the density on a bond between two like atoms of a non-metal or metalloid to those atoms.", "Electrons between the atoms, as in an electride, count as an atom's unless the density has a maximum there.", "The remaining notes are on the crystal's structure and ground state.", "Without a U, r²SCAN can turn an insulating oxide or halide with moments into a metal.", "r²SCAN can give a metal moments that are too large, or that the real one lacks, and can choose the wrong order."], "structure": {"cell": {"a": 4.778, "c": 9.35}, "sites": [["Na", "2a", 0, 0, 0], ["Mg", "2a", 0, 0, 0.3291], ["Zn", "2a", 0, 0, 0.6677], ["F", "4c", 0.1767, 0.1767, 0.5033], ["F", "4c", 0.2034, 0.2034, 0.8144], ["F", "4c", 0.2093, 0.2093, 0.1816]], "relaxed_in": "r²SCAN", "starting_structure": "a calculated one from the Alexandria database"}, "values": {"mean_charges_e": {"Na": 0.9, "Mg": 1.8, "Zn": 1.72, "F": -0.74}, "charges_of_unlike_sites_e": {"F1": -0.71, "F2": -0.74, "F3": -0.76}, "mean_basin_volumes_Å3": {"Na": 7.4, "Mg": 4.6, "Zn": 7.6, "F": 14.5}}, "ground_state": {"method": "r²SCAN", "program": "our DFT code", "energy_above_hull_meV_per_atom": 68, "magnetic_order": "ferromagnetic"}, "run_times": {"this_property": ["Our DFT code, r²SCAN single point with Bader charges (18 atoms, 512 k-points, spin-polarised): 75 s on 16 vCPUs (Intel Xeon)."]}}